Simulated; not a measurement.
{"formula": "C16H14FeN5O3S", "space_group": "P-1", "property": "magnetic ground state among collinear orders", "method": {"name": "r²SCAN+rVV10", "program": "dft", "known_error": "On insulators without a U in our tests, it told rightly whether a magnet has a net moment or is an antiferromagnet in 124 of 135, missed measured ordered moments by 0.4 μB on average, and gave an order to 9 of 22 that really have none. Its competing phases and elements may have used any of our builds. Put on one zero, their energies agreed within 0.13 meV per atom in nine of ten, but about one magnetic run in fifty ended in another state."}, "notes": ["The moments are spins alone, and a site's is that within a sphere whose radius is about 0.4 of its atom's shortest bond.", "A label such as O1 counts that element's sites, in the structure's order.", "Without a U, the gap in r²SCAN+rVV10 of a compound with moments on an open d shell can be several times too narrow."], "caution": "Some of these results are doubtful; see the notes after them.", "structure": {"cell": {"a": 8.081, "b": 10.601, "c": 10.795, "alpha": 66.33, "beta": 79.89, "gamma": 89.94}, "sites": [["Fe", "2i", 0.225, 0.2654, 0.4264], ["C", "2i", -0.0102, 0.2059, 0.8181], ["C", "2i", 0.0085, 0.4215, 0.8421], ["C", "2i", 0.0606, 0.6613, 0.2111], ["C", "2i", 0.1104, 0.1573, 0.8994], ["C", "2i", 0.1302, 0.3734, 0.9225], ["C", "2i", 0.1828, 0.2406, 0.9512], ["C", "2i", 0.1971, 0.8477, 0.8209], ["C", "2i", 0.191, 0.7822, 0.733], ["C", "2i", 0.3173, 0.1822, 0.0316], ["C", "2i", 0.3303, 0.8321, 0.8905], ["C", "2i", 0.3176, 0.6988, 0.7154], ["C", "2i", 0.4128, 0.3297, 0.6161], ["C", "2i", 0.4441, 0.1214, 0.6299], ["C", "2i", 0.4589, 0.7504, 0.8711], ["C", "2i", 0.4524, 0.6811, 0.7843], ["C", "2i", 0.4885, 0.7306, 0.2886], ["O", "2i", 0.093, 0.6391, 0.5135], ["O", "2i", 0.163, 0.025, 0.3818], ["O", "2i", 0.3465, 0.0593, 0.0674], ["N", "2i", 0.047, 0.334, 0.4661], ["N", "2i", 0.2033, 0.1194, 0.4034], ["N", "2i", 0.3708, 0.2357, 0.5661], ["N", "2i", 0.4059, 0.2731, 0.0591], ["N", "2i", 0.4705, 0.8618, 0.2815], ["H", "2i", 0.0317, 0.4754, 0.1799], ["H", "2i", 0.0646, 0.8594, 0.2226], ["H", "2i", 0.0971, 0.9116, 0.8352], ["H", "2i", 0.0877, 0.7957, 0.678], ["H", "2i", 0.1527, 0.6215, 0.2764], ["H", "2i", 0.1531, 0.0549, 0.923], ["H", "2i", 0.1817, 0.4421, 0.9607], ["H", "2i", 0.3358, 0.8833, 0.9589], ["H", "2i", 0.3135, 0.6468, 0.6477], ["H", "2i", 0.356, 0.364, 0.0471], ["H", "2i", 0.3672, 0.4313, 0.5821], ["H", "2i", 0.4351, 0.0273, 0.6149], ["H", "2i", 0.4169, 0.939, 0.2098], ["H", "2i", 0.4343, 0.6923, 0.225], ["S", "2i", 0.3872, 0.4265, 0.2358]], "relaxed_in": "r²SCAN+rVV10", "starting_structure": "a measured one from the Crystallography Open Database"}, "values": {"magnetic_order": "antiferromagnetic", "kind_of_order_is_decided_in_this_method": true, "net_moment_μB_per_formula_unit": 0.0, "site_moments_μB": {"Fe": [1.9, -1.9], "O1": [0.18, -0.18], "O2": [0.19, -0.19], "N1": [0.16, -0.16], "N2": [0.16, -0.16], "S": [0.05, -0.05]}, "list_of_orders": [{"order": "spins opposed in all of the Fe–Fe pairs at 6.20 Å, all at 6.71 Å, none at 7.01 Å and all at 8.82 Å", "energy_meV_per_magnetic_atom": -2.0}, {"order": "the ground state's order (spins opposed in all of the Fe–Fe pairs at 6.20 Å, all at 6.71 Å, all at 7.01 Å and all at 8.82 Å)", "energy_meV_per_magnetic_atom": -2.0}, {"order": "spins opposed in all of the Fe–Fe pairs at 6.20 Å, all at 6.71 Å, none at 7.01 Å and none at 8.82 Å", "energy_meV_per_magnetic_atom": -1.9}, {"order": "spins opposed in all of the Fe–Fe pairs at 6.20 Å, all at 6.71 Å, all at 7.01 Å and none at 8.82 Å", "energy_meV_per_magnetic_atom": -1.9}, {"order": "parallel spins", "energy_meV_per_magnetic_atom": 0}]}, "ground_state": {"method": "r²SCAN+rVV10", "program": "dft", "energy_above_hull_meV_per_atom": 296}, "notes_on_the_results": {"notes": ["By their coarse meshes of k-points, the list's energies can be several meV off.", "Its volume ends 8% smaller than in the measured structure from which it began. The calculation leaves out thermal and zero-point expansion.", "Spins are opposed in all of the Fe–Fe pairs at 6.18 Å and in all at 6.69 Å. The spins form alternating (010) layers, 4.5 to 5.1 Å apart. With its spins parallel, the net moment is 1.00 μB per formula unit, which counts the spin outside the spheres too.", "This is the lowest state found from 22 collinear starts. The list's distances and energies, per Fe, are from rougher runs with fewer k-points, on the structure relaxed from parallel spins. With the two compared states relaxed and with the full k-points, this state lies 2.1 meV per Fe below parallel spins. The list leaves out further states, from −1.1 up."]}}